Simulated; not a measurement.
{"formula": "Sr3BiMnO6", "space_group": "P2_1/c", "property": "electric field gradients and quadrupole couplings", "method": {"name": "r²SCAN+U (U = 1.7 eV on Mn)", "program": "dft", "known_error": "In our tests on 74 crystals, none a known magnet or with a U, 83 quadrupole couplings lay typically 10% from the measured ones, but small ones can be far off, and in four salts with nearly degenerate d orbitals Fe's Mössbauer splittings were mostly 1.6 to 3 times too large."}, "notes": ["The gradients are for atoms at rest. Vzz is the tensor's principal value of largest size. A coupling is the size of eQVzz/h, for the isotope's tabulated quadrupole moment Q (Stone, IAEA, INDC(NDS)-0833, 2021, and for Bi arXiv:2503.19488). A site's number counts its element's sites in the structure's order. The gradients are calculated with harder PAW data than usual, which can change the gradients at elements other than Bi by about a tenth.", "Spin–orbit coupling is left out, which can move the gradients at and beside Bi. In our tests it moved some heavy elements' by next to nothing, and Bi's in Bi₂Se₃ by over half.", "The gradients are those of the magnetic state, whose order, uneven filling of the orbitals or slight distortion can give a site a gradient or an asymmetry that the structure's symmetry forbids. Where it makes a site's atoms differ, the largest is given. An NQR line leaves out the hyperfine field of that order, which would split it.", "The remaining notes are on the crystal's structure and ground state.", "In our tests on oxides, the gap in r²SCAN with a U missed measured ones by 0.5 eV on average, and was about as often too wide as too narrow.", "r²SCAN+U can choose the wrong magnetic order, or give one to a crystal that really has none."], "caution": "Some of these results are doubtful; see the notes after them.", "values": {"sites": {"Sr1": {"Vzz_1e21_V_per_m2": -7.79, "asymmetry": 0.05, "isotope": "87Sr", "quadrupole_coupling_size_MHz": 57.4, "highest_NQR_line_MHz": 9.57}, "Sr2": {"Vzz_1e21_V_per_m2": 2.44, "asymmetry": 0.31, "isotope": "87Sr", "quadrupole_coupling_size_MHz": 18.0, "highest_NQR_line_MHz": 2.97}, "Sr3": {"Vzz_1e21_V_per_m2": -2.84, "asymmetry": 0.96, "isotope": "87Sr", "quadrupole_coupling_size_MHz": 21.0, "highest_NQR_line_MHz": 3.22}, "Bi": {"Vzz_1e21_V_per_m2": -51.2, "asymmetry": 0.14, "Vzz_axis": "at 55° to its shortest bond (to O)", "isotope": "209Bi", "quadrupole_coupling_size_MHz": 523, "highest_NQR_line_MHz": 87.0}, "Mn": {"Vzz_1e21_V_per_m2": -1.08, "asymmetry": 0.3, "isotope": "55Mn", "quadrupole_coupling_size_MHz": 8.63, "highest_NQR_line_MHz": 2.54}, "O1": {"Vzz_1e21_V_per_m2": 7.54, "asymmetry": 0.17, "isotope": "17O", "quadrupole_coupling_size_MHz": 4.67, "highest_NQR_line_MHz": 1.39}, "O2": {"Vzz_1e21_V_per_m2": 6.81, "asymmetry": 0.13, "isotope": "17O", "quadrupole_coupling_size_MHz": 4.22, "highest_NQR_line_MHz": 1.26}, "O3": {"Vzz_1e21_V_per_m2": -0.51, "asymmetry": 0.87, "isotope": "17O", "quadrupole_coupling_size_MHz": 0.315, "highest_NQR_line_MHz": 0.085}, "O4": {"Vzz_1e21_V_per_m2": 7.62, "asymmetry": 0.62, "isotope": "17O", "quadrupole_coupling_size_MHz": 4.72, "highest_NQR_line_MHz": 1.33}, "O5": {"Vzz_1e21_V_per_m2": 7.7, "asymmetry": 0.63, "isotope": "17O", "quadrupole_coupling_size_MHz": 4.77, "highest_NQR_line_MHz": 1.34}, "O6": {"Vzz_1e21_V_per_m2": 7.16, "asymmetry": 0.1, "isotope": "17O", "quadrupole_coupling_size_MHz": 4.43, "highest_NQR_line_MHz": 1.33}}}, "structure": {"cell": {"a": 5.282, "b": 24.058, "c": 7.469, "beta": 134.74}, "sites": [["Sr", "4e", 0.2527, 0.0569, 0.2615], ["Sr", "4e", 0.2357, 0.6715, 0.2286], ["Sr", "4e", 0.2386, 0.6723, 0.7301], ["Bi", "4e", 0.2555, 0.0589, 0.7454], ["Mn", "4e", 0.2631, 0.2447, 0.2694], ["O", "4e", 0.1586, 0.5621, 0.1502], ["O", "4e", 0.2752, 0.1455, 0.7789], ["O", "4e", 0.2592, 0.1542, 0.2638], ["O", "4e", 0.2632, 0.2493, 0.5196], ["O", "4e", 0.2365, 0.7507, 0.4802], ["O", "4e", 0.3288, 0.5525, 0.7417]], "relaxed_in": "r²SCAN+U (U = 1.7 eV on Mn)", "starting_structure": "a calculated one from the Materials Project"}, "ground_state": {"method": "r²SCAN+U", "program": "dft", "energy_above_hull_meV_per_atom": 0, "magnetic_order": "antiferromagnetic"}, "notes_on_the_results": {"notes": ["Among the atoms of Bi, Vzz lies along 2 different directions.", "By Löwdin's projections, Bi's p orbital along the axis of Vzz holds 0.76 electrons, and the two across it 0.56 each on average. These counts move charge from anions to cations, so they compare only between sites with like neighbours, and to about 0.03 electron. In our tests an imbalance of under 0.2 electron followed the gradient poorly.", "Where the asymmetry is near 1, Vzz's sign and axis say little.", "The remaining notes are on the crystal's structure and ground state.", "The electrons with a U may settle in several states, and this is the lowest that a search found in this cell."]}, "run_times": {"this_property": ["r²SCAN+U single point with electric field gradients (44 atoms, 60 k-points, spin-polarised, 800 eV cutoff): 12 min on 16 vCPUs (Intel Xeon).", "r²SCAN+U single point (44 atoms, 60 k-points, spin-polarised): 7.4 min on 16 vCPUs (Intel Xeon).", "Together these used 5.3 vCPU-hours."]}}